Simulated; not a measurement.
{"formula": "Cr4CoIr3", "space_group": "I4/mmm", "property": "relaxed structure and formation energy", "method": {"name": "r²SCAN", "program": "dft", "known_error": "On magnetic metals in our tests, it missed measured formation enthalpies by 0.08 eV per atom and volumes by 2% on average. Its competing phases and elements may have used any of our builds. Put on one zero, their energies agreed within 0.13 meV per atom in nine of ten, but about one magnetic run in fifty ended in another state."}, "notes": ["A learned potential took the relaxation's first steps, and DFT finished it. No distortion of lower symmetry was looked for, except any that an order of spins or orbitals brings, so the crystal may be unstable against one.", "The values with spin–orbit coupling rest on a further run, with no atom moved and the spins started along c. All the others leave it out.", "The hull is built from a list of measured and predicted phases of these elements, in the same method. Most of those were relaxed by a learned potential and then loosely by DFT, which in a few left the potential's cell as it was.", "In our tests the cohesive energies of 22 transition metals missed by 0.4 eV per atom on average, and a compound carries its elements' errors in proportion.", "The states at the Fermi level are averaged over about 0.1 eV.", "A label such as Ir1 counts that element's sites, in the structure's order.", "The formation energy is relative to antiferromagnetic bcc Cr, ferromagnetic fcc Co (lower in r²SCAN than its usual form) and fcc Ir.", "Our list of phases has no other structure of this formula, so none was compared.", "r²SCAN puts the magnetic metals Cr, Fe and Co too low in energy beside many of their compounds, so one that has been made can seem unstable, most of all where that element is among its competing phases. In our tests, the formation energies of CoSb, Co₂P, Zr₂Co, HfCo₂, FeGe, FeSi and Cr₃Si lay about 0.1 to 0.2 eV per atom above measured ones, but those of Pt's alloys with Cr or Fe (CrPt₃, FePt, FePt₃ and Fe₃Pt) lay about as far below.", "r²SCAN can give a metal moments that are too large, or that the real one lacks, and can choose the wrong order.", "r²SCAN's large moments on Cr made several metals' volumes over 5% too large in our tests."], "caution": "Some of these results are doubtful; see the notes after them.", "structure": {"cell": {"a": 3.772, "c": 14.788}, "sites": [["Cr", "8g", 0, 0.5, 0.1225], ["Co", "2a", 0, 0, 0], ["Ir", "2b", 0, 0, 0.5], ["Ir", "4e", 0, 0, 0.2494]], "relaxed_in": "r²SCAN", "before_relaxation": {"source": "a calculated one from the Alexandria database", "space_group": "I4/mmm", "cell": {"a": 3.736, "c": 14.702}, "sites": [["Cr", "8g", 0, 0.5, 0.1221], ["Co", "2a", 0, 0, 0], ["Ir", "2b", 0, 0, 0.5], ["Ir", "4e", 0, 0, 0.2482]]}}, "values": {"formation_energy_eV_per_atom": -0.115, "energy_above_hull_meV_per_atom": 72, "cohesive_energy_eV_per_atom": 5.12, "band_gap_eV": 0.0, "states_at_fermi_level_per_eV_per_atom": 1.24, "unenhanced_sommerfeld_coefficient_mJ_per_K2_per_mol_of_atoms": 2.92, "density_g_per_cm3": 13.32, "volume_Å3_per_atom": 13.15, "magnetic_order": "antiferromagnetic", "kind_of_order_is_decided_in_this_method": true, "net_moment_μB_per_formula_unit": 0.0, "formation_energy_with_spin_orbit_eV_per_atom": -0.118, "band_gap_with_spin_orbit_eV": 0.0, "states_at_fermi_level_with_spin_orbit_per_eV_per_atom": 1.22, "dimensions_of_bonding": 3, "is_polar": false, "nearest_neighbours_Å": {"Cr–Co": 2.62, "Cr–Ir": 2.62}, "neighbours": {"Cr": "2 Co at 2.62 Å, 6 Ir (2 at 2.62, 2 at 2.66 and 2 at 2.67 Å) and 4 Cr at 2.67 Å [cuboctahedron]", "Co": "8 Cr at 2.62 Å and 4 Ir at 2.67 Å [cuboctahedron]", "Ir1": "8 Cr at 2.62 Å and 4 Co at 2.67 Å [cuboctahedron]", "Ir2": "8 Cr (4 at 2.66 and 4 at 2.67 Å) and 4 Ir at 2.67 Å [cuboctahedron]"}, "shortest_distances_of_other_pairs_Å": {"Co–Co": 3.77}, "lowest_mixture_of_other_formulas": [{"formula": "CrIr", "space_group": "Pmma", "share_of_atoms": 0.75, "formation_energy_eV_per_atom": -0.249, "structure_is_by_analogy": true}, {"formula": "Co", "share_of_atoms": 0.125}, {"formula": "Cr", "share_of_atoms": 0.125}], "energy_above_that_mixture_meV_per_atom": 72}, "notes_on_the_results": {"notes": ["In its magnetic order, a distortion shifts atoms by up to 0.01 Å, which is averaged out in the structure that is given."]}, "run_times": {"relaxation_and_ground_state": ["The learned potential PET-OMat, first guess at the structure, which DFT may not use (8 atoms): 6 s on 4 vCPUs (Intel Xeon).", "r²SCAN single point, 3 runs (8 atoms, spin-polarised): from 1.8 min (100 k-points) to 4.7 min (400 k-points, light settings) on 4 vCPUs (AMD EPYC), summing to 11 min.", "r²SCAN single point (16 atoms, 256 k-points, spin-polarised, light settings): 69 s on 16 vCPUs (AMD EPYC).", "r²SCAN relaxation, 5 runs (spin-polarised): from 10 s (8 atoms, 400 k-points, 5 steps) to 34 s (16 atoms, 196 k-points, 8 steps) on 16 vCPUs (AMD EPYC), summing to 94 s.", "r²SCAN single point, 17 runs (8 atoms): from 9 s (512 k-points, light settings) to 65 s (512 k-points, spin-polarised, light settings) on 4 vCPUs, summing to 7.9 min.", "r²SCAN single point, 10 runs (16 atoms, spin-polarised): from 14 s (256 k-points, light settings) to 79 s (462 k-points) on 16 vCPUs (AMD EPYC), summing to 4.9 min.", "r²SCAN single point with band energies (16 atoms, 462 k-points, bands at 226 k-points, spin-polarised): 2.5 min on 16 vCPUs (AMD EPYC).", "r²SCAN single point with density of states (16 atoms, 98 k-points, 784-point k-mesh for the density of states, spin-polarised): 18 s on 16 vCPUs (AMD EPYC).", "r²SCAN+SOC single point with density of states (16 atoms, 98 k-points, 784-point k-mesh for the density of states): 1.9 min on 16 vCPUs (AMD EPYC).", "Together these used 4.5 vCPU-hours."]}}